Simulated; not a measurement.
{"formula": "Zr3Ti2", "space_group": "C2/c", "property": "Bader charges", "method": {"name": "r²SCAN, with Bader's analysis of the density", "program": "our DFT code", "known_error": "In our tests on over 100 crystals, our DFT code's and VASP's mean charges of an element differed by 0.01 e in the median, and by about 0.3 e at most, in perchlorates, where our DFT code's match a calculation with all the electrons."}, "notes": ["Sites are numbered by element in the order of the structure's list, and are given only where an element's atoms differ by 0.05 e or more.", "A Bader charge is not an oxidation state: in a salt it's usually smaller, and in an alloy it also counts how the atoms share the space.", "Our own script averages the atoms' charges, and gives any maximum of the density on a bond between two like atoms of a non-metal or metalloid to those atoms.", "Electrons between the atoms, as in an electride, count as an atom's unless the density has a maximum there."], "structure": {"cell": {"a": 10.365, "b": 5.416, "c": 7.952, "beta": 109.59}, "sites": [["Zr", "4e", 0, 0.2029, 0.25], ["Zr", "8f", 0.1861, 0.1655, 0.6452], ["Ti", "8f", 0.1076, 0.343, 0.9586]], "relaxed_in": "r²SCAN", "starting_structure": "a calculated one from the Alexandria database"}, "values": {"mean_charges_e": {"Zr": 0.06, "Ti": -0.07}, "charges_of_unlike_sites_e": {"Zr1": -0.17, "Zr2": 0.17}, "mean_basin_volumes_Å3": {"Zr": 22.3, "Ti": 19.1}, "electrons_outside_the_atoms_per_formula_unit": 0.03}, "ground_state": {"method": "r²SCAN", "program": "our DFT code", "energy_above_hull_meV_per_atom": 56, "magnetic_order": "none"}, "notes_on_the_results": {"notes": ["The density has maxima away from the nuclei, whose 0.03 electrons per formula unit belong to no atom."]}, "run_times": {"this_property": ["Our DFT code, r²SCAN single point with Bader charges (10 atoms, 450 k-points): 32 s on 16 vCPUs (AMD EPYC)."]}}